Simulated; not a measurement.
{"formula": "NbMn2", "space_group": "P6_3/mmc", "property": "electron–phonon coupling and superconductivity", "method": {"name": "An attempt at harmonic phonons and their coupling to the electrons by linear response in r²SCAN, without spin–orbit coupling, and then at the isotropic Eliashberg equations, with an assumed μ* of 0.13, the conventional value (arXiv:cond-mat/9604124), which we take at the phonons' root mean square energy", "program": "dft", "known_error": "In our tests on 39 superconductors it gave 0.3 to 5.5 times the measured transition temperature, and typically 1.3 times, on 20 its λ was typically 1.5 times the value inferred from experiment, and a few metals that hardly superconduct, or don't, got transitions of up to 12 K."}, "notes": ["The remaining notes are on the crystal's structure and ground state.", "A non-collinear magnetic order, of which none was calculated, may be lower.", "r²SCAN can give a metal moments that are too large, or that the real one lacks, and can choose the wrong order."], "caution": "Some of these results are doubtful; see the notes after them.", "values": {"electron_phonon_coupling_lambda": null, "superconducting_temperature_K": null}, "structure": {"cell": {"a": 5.028, "c": 8.046}, "sites": [["Nb", "4f", "1/3", "2/3", 0.069], ["Mn", "2a", 0, 0, 0], ["Mn", "6h", 0.8282, 0.6564, 0.25]], "relaxed_in": "r²SCAN", "starting_structure": "a calculated one from the Materials Project"}, "ground_state": {"method": "r²SCAN", "program": "dft", "energy_above_hull_meV_per_atom": 0, "magnetic_order": "antiferromagnetic"}, "notes_on_the_results": {"notes": ["No value is given. The ground state has moments, which a run in PBEsol didn't keep, and this calculation is of the crystal without them.", "The run's numbers follow all the same. They may be far off.", "The DFT code relaxed the crystal again in r²SCAN, where its volume is 12.1% smaller and its cell's proportions change by 2%. Linear response gave its harmonic phonons and their coupling to the electrons, on a mesh that stands for a supercell 14 Å wide. The electrons' smearing of 0.4 eV, with which the phonons were calculated, can hide a weak charge-density wave. For the sums over the Fermi surface, the phonons and their coupling were interpolated onto a much denser mesh.", "Coupling: λ = 2.19, with 1.55 states per eV per atom at r²SCAN's Fermi level. The density of states is averaged over much less than 0.1 eV, and a mean over that range differs from it. The phonons that couple have a logarithmic mean of 14.1 meV and a root mean square of 17.2 meV, so λ⟨ω²⟩ = 647 meV². That product goes inversely as the mass of the atoms that move, so it weighs light atoms most, and compares the strength of scattering only between crystals of like masses. The highest phonon is 37.3 meV.", "Phonons under 13.3 meV give half of λ. By wavevector, the 43% of the zone that couples most strongly gives half. The three lowest of the 36 branches give 29%. By the atoms that move, Nb gives 0.80 and Mn gives 1.39.", "Transition: the isotropic Eliashberg equations give 27.3 K with an assumed repulsion of μ* = 0.13 at the phonons' root mean square energy, 30.1 K with 0.10 and 24.7 K with 0.16. McMillan's formula gives 23.4 K, and Allen and Dynes's 27.9 K.", "The anisotropic equations, which let the gap vary over the Fermi surface as it can in a clean crystal, and follow the density of states away from the Fermi level, give 27.9 K. At a quarter of that temperature, the middle 90% of the states at the Fermi level have gaps of 5.19 to 6.66 meV, a spread of 24% of their mean.", "The coupling makes the electrons 1 + λ = 3.19 times as heavy, and with that their heat capacity over the temperature is γ = 34.91 mJ/(mol K²) per formula unit. The bands alone give a plasma energy of E = 3.2 eV and a Fermi speed of v = 0.18 × 10⁶ m/s, in the mean over directions. Without defects, the London penetration depth is then ħc√(1 + λ)/E = 112 nm. Mitrović's fit gives a superconducting gap of Δ = 5.74 meV for the isotropic transition, and so a coherence length of ħv/(πΔ(1 + λ)) = 2.04 nm.", "With an eighth of the points on the mesh for the Fermi surface, λ comes out 1% higher, and the transition 0.6 K higher. The full mesh's density of states is within 3% of the converged one. The phonons' own mesh wasn't refined. At q = (0.5, 0, 0) and q = (0.5, 0, 0.5) in the reciprocal axes of the cell that is given, where a distortion would double the primitive cell, the phonons are merely interpolated, so an instability there could be missed.", "Its λ is over 1.3, and one so large is often overstated. In our test, three compounds with one got about two to four times the λ that measurements give. Spin fluctuations are left out, and if they are strong here they would lower the transition, or remove it.", "The remaining notes are on the crystal's structure and ground state.", "In its magnetic order, a distortion strains the crystal by up to 1.3% and shifts atoms by up to 0.08 Å, which is averaged out in the structure that is given."]}, "run_times": {"this_property": ["r²SCAN single point, 2 runs (12 atoms): 14 s (75 k-points) and 18 s (847 k-points) on 4 vCPUs (Intel Xeon).", "r²SCAN relaxation (12 atoms, 320 k-points, 6 steps): 7 s on 16 vCPUs (AMD EPYC).", "r²SCAN DFPT electron–phonon coupling with its ground state, Boltzmann resistivity and Eliashberg equations (12 atoms, 144 k-points, 18-point q-mesh, 3,888-point fine k- and q-mesh): 28 min on 60 vCPUs (Intel Xeon).", "Together these used 28 vCPU-hours."]}}